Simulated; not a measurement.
{"formula": "La5MgIn6", "space_group": "Immm", "property": "optical response and colour of a metal", "method": {"name": "r²SCAN", "program": "dft", "known_error": "In our tests on 21 metals, its reflectance near 633 nm missed the measured one by 4 percentage points in the median, but by 19 to 28 in copper, TiN and AuAl₂, and in an earlier test by 38 in VN."}, "notes": ["The spectrum is that of independent particles, without local fields or spin–orbit coupling. The free electrons' damping isn't calculated, but taken as 0.1 eV. The transitions between bands are smeared by 0.1 eV, and their lifetimes, which would smooth peaks and dips, are left out.", "A reflectance is a flat surface's at normal incidence, and the colour is that of its mirror reflection in daylight. They and ε are means over polarisations. The film is free-standing and has that mean ε, and the sunlight is AM1.5G. The sphere is far smaller than the wavelength, and a value for a range is a mean over photon energy. The dip is the lowest clear local minimum from 390 to 750 nm, and its place is only rough.", "r²SCAN misplaces the f levels of La, so the transitions from or to them are unreliable.", "The lowest plasmon is taken as the first energy at which ε₁ rises through zero with an ε₂ under 2, or under 5 if that zero is sharp. The strongest peak of energy loss can lie far higher. Over 8 eV ε₁ often grazes zero, so the plasmon can be many eV wide, and another zero could have counted. Its energy hasn't been tested against measurement."], "structure": {"cell": {"a": 5.525, "b": 7.752, "c": 16.517}, "sites": [["La", "2a", 0, 0, 0], ["La", "4i", 0, 0, 0.3215], ["La", "4j", 0.5, 0, 0.1624], ["Mg", "2d", 0.5, 0, 0.5], ["In", "4h", 0, 0.2158, 0.5], ["In", "8l", 0, 0.2724, 0.1544]], "relaxed_in": "r²SCAN", "starting_structure": "a calculated one from the Alexandria database"}, "values": {"unscreened_plasma_energy_of_free_electrons_eV": 2.83, "least_unscreened_plasma_energy_over_polarisations_eV": 2.32, "polarisation_of_plasmon_and_onset": "along a", "lowest_plasmon_eV": 11.45, "interband_onset_eV": null, "reflectance_percent": {"450 nm": 57, "550 nm": 63, "633 nm": 61, "650 nm": 60}, "permittivity_at_633_nm": {"ε1": -3.5, "ε2": 27}, "dip_in_reflectance": {"wavelength_nm": 700, "reflectance_percent": 60}, "interband_ε2": {"0.5 eV": 51, "0.75 eV": 48, "1 eV": 43, "1.25 eV": 35, "1.5 eV": 31, "2 eV": 27, "3 eV": 13, "5 eV": 5.7}, "plasmonic_quality_−ε1/ε2_at_633_nm": 0.13, "colour_CIELAB": {"L*": 83, "a*": -2, "b*": 4, "C*": 5}, "sunlight_absorbed_by_an_opaque_piece_percent": 39, "daylight_through_a_10_nm_film_percent": 19, "width_of_hyperbolic_range_eV": 0.0, "absorption_of_a_small_sphere_in_water_um2_per_um3": {"400 to 700 nm": 15, "700 to 1350 nm": 4.3}, "mean_interband_ε2_from_800_to_2500_nm": 41}, "ground_state": {"method": "r²SCAN", "program": "dft", "energy_above_hull_meV_per_atom": 74, "magnetic_order": "none"}, "notes_on_the_results": {"notes": ["The free electrons' plasma energy is 2.83 eV (3.5 along a, 2.5 along b and 2.3 along c). The plasmon is given for light polarised along a, where the crystal conducts best. That polarisation's ε₁ first rises through zero at 0.67 eV, but with an ε₂ of 47 that is too damped to count as a plasmon. The lowest zero that is sharp, or has little loss, is the plasmon at 11.45 eV.", "For light polarised along a, the ε₂ of the transitions between bands is already over 1 at 0.3 eV, the lowest energy that is looked at, so no onset is given. A clear window, in which it stays under 1 just above the plasmon, is looked for only where the plasmon lies under 5 eV.", "At 633 nm, by axis, ε is −7.5 + 26i along a, 0.46 + 27i along b and −3.5 + 28i along c. Depending on the polarisation, it reflects 64% along a, 58% along b and 61% along c, a contrast of 6 points.", "The absorption of a small sphere of it in water has no strong, clear peak between 0.5 and 5 eV, but rises to 95 μm² per μm³ by 5 eV. The sphere's plasmon needs ε₁ near −3.5 and a small ε₂.", "From 1.22 eV to 1.97 eV, ε₁ is negative for one polarisation and positive for another, and that is the widest of several such stretches. But to count as hyperbolic it has to be larger in size than ε₂ in both, and no such range is 0.05 eV wide. Within that stretch it comes nearest at 1.36 eV, where ε is −4.1 + 37i along a, 3.2 + 31i along b and 1.4 + 32i along c."]}, "run_times": {"this_property": ["r²SCAN single point with independent-particle optics (12 atoms, 200 k-points, 100-point k-mesh for the optics, 229 bands, k·p interpolation between the k-points): 3.5 min on 4 vCPUs (Intel Xeon)."]}}